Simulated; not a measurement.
{"formula": "NiP2Se6", "space_group": "C2", "property": "Raman spectrum", "method": {"name": "harmonic modes at Γ, from force constants by displacements in r²SCAN+rVV10, and Born charges and Raman tensors by perturbation theory in r²SCAN, with Placzek's formula for a powder's areas at 532 nm and 300 K, off resonance", "program": "The DFT code, with our own scripts for the modes, their symmetries and their areas", "known_error": "In our tests on 40 insulators, half of 110 measured Raman lines were met within 1.4%, and nine in ten within 7%."}, "notes": ["Strongest means of largest area. Widths aren't calculated, and a narrow line may stand taller.", "Only a few kinds of bond are examined in naming a mode's motion, so it may also stretch others.", "Polar modes are given at their transverse frequencies, with only the Raman area that is scattered within about 15 cm⁻¹ of those. Their longitudinal and oblique waves scatter at other frequencies, and are left out of the lines, the total and the shares.", "Stability away from Γ wasn't calculated."], "caution": "Some of these results are doubtful; see the notes after them.", "values": {"lines_allowed_by_symmetry": 24, "strongest_line_cm-1": null, "strongest_line_percent_of_area": null, "strongest_line_efficiency_1e-9_per_cm_per_sr": null, "total_efficiency_1e-9_per_cm_per_sr": null, "lines": [{"frequency_cm-1": 60, "symmetry": "B", "area_percent_of_strongest": null, "kinetic_energy_and_motion": "Se 98%"}, {"frequency_cm-1": 64, "symmetry": "A", "area_percent_of_strongest": null, "kinetic_energy_and_motion": "Se 98%"}, {"frequency_cm-1": 86, "symmetry": "B", "area_percent_of_strongest": null, "kinetic_energy_and_motion": "Se 95%"}, {"frequency_cm-1": 91, "symmetry": "B", "area_percent_of_strongest": null, "kinetic_energy_and_motion": "Se 95%"}, {"frequency_cm-1": 93, "symmetry": "A", "area_percent_of_strongest": null, "kinetic_energy_and_motion": "Se 96%"}, {"frequency_cm-1": 99, "symmetry": "A", "area_percent_of_strongest": null, "kinetic_energy_and_motion": "Se 100%"}, {"frequency_cm-1": 126, "symmetry": "B", "area_percent_of_strongest": null, "kinetic_energy_and_motion": "Se 91%"}, {"frequency_cm-1": 129, "symmetry": "A", "area_percent_of_strongest": null, "kinetic_energy_and_motion": "Se 91%"}, {"frequency_cm-1": 131, "symmetry": "B", "area_percent_of_strongest": null, "kinetic_energy_and_motion": "Se 55%, P 35%"}, {"frequency_cm-1": 146, "symmetry": "B", "area_percent_of_strongest": null, "kinetic_energy_and_motion": "Se 84%"}, {"frequency_cm-1": 147, "symmetry": "A", "area_percent_of_strongest": null, "kinetic_energy_and_motion": "Se 85%"}, {"frequency_cm-1": 162, "symmetry": "A", "area_percent_of_strongest": null, "kinetic_energy_and_motion": "Se 95%"}, {"frequency_cm-1": 163, "symmetry": "B", "area_percent_of_strongest": null, "kinetic_energy_and_motion": "Se 95%"}, {"frequency_cm-1": 165, "symmetry": "A", "area_percent_of_strongest": null, "kinetic_energy_and_motion": "Se 99%"}, {"frequency_cm-1": 205, "symmetry": "A", "area_percent_of_strongest": null, "kinetic_energy_and_motion": "Se 98%"}, {"frequency_cm-1": 245, "symmetry": "A", "area_percent_of_strongest": null, "kinetic_energy_and_motion": "Ni 79%, Se 21%"}, {"frequency_cm-1": 245, "symmetry": "B", "area_percent_of_strongest": null, "kinetic_energy_and_motion": "Ni 76%, Se 22%"}, {"frequency_cm-1": 254, "symmetry": "B", "area_percent_of_strongest": null, "kinetic_energy_and_motion": "Ni 53%, Se 36%"}, {"frequency_cm-1": 293, "symmetry": "B", "area_percent_of_strongest": null, "kinetic_energy_and_motion": "P 41%, Se 34%, Ni 24%"}, {"frequency_cm-1": 428, "symmetry": "B", "area_percent_of_strongest": null, "kinetic_energy_and_motion": "P 84%, Se 16%; stretches P–Se"}, {"frequency_cm-1": 428, "symmetry": "A", "area_percent_of_strongest": null, "kinetic_energy_and_motion": "P 84%, Se 16%; stretches P–Se"}, {"frequency_cm-1": 438, "symmetry": "B", "area_percent_of_strongest": null, "kinetic_energy_and_motion": "P 80%, Se 20%; stretches P–Se"}, {"frequency_cm-1": 443, "symmetry": "A", "area_percent_of_strongest": null, "kinetic_energy_and_motion": "P 79%, Se 21%; stretches P–Se"}, {"frequency_cm-1": 514, "symmetry": "A", "area_percent_of_strongest": null, "kinetic_energy_and_motion": "P 98%; stretches P–P"}], "optical_modes_by_where_symmetry_allows_them": {"Raman and infrared": "12A + 12B"}, "mean_electronic_permittivity": 16.42}, "structure": {"cell": {"a": 6.084, "b": 10.543, "c": 6.838, "beta": 106.07}, "sites": [["Ni", "2a", 0, 0, 0], ["P", "4c", 0.0515, 0.667, 0.1648], ["Se", "4c", 0.2271, 0.8501, 0.245], ["Se", "4c", 0.224, 0.1511, 0.2422], ["Se", "4c", 0.2265, -0.001, 0.7591]], "relaxed_in": "r²SCAN+rVV10", "starting_structure": "a calculated one from the Alexandria database"}, "ground_state": {"method": "r²SCAN+rVV10", "program": "dft", "energy_above_hull_meV_per_atom": 45, "magnetic_order": "none"}, "notes_on_the_results": {"notes": ["In r²SCAN+rVV10 the crystal has almost no gap, so any laser would be in resonance.", "In r²SCAN+rVV10 the least direct gap is only 0.46 eV, under our limit of 0.7 eV, below which a response of third order depends strongly on the gap, and may not be converged. So the lines' areas are unsettled, and nothing that rests on them counts as a value.", "By the unsettled areas, the line of largest area, at 165 cm⁻¹ and of symmetry A, has an efficiency of 125987 × 10⁻⁹ per cm and steradian, and 24% of the area of all the transverse lines. Together, they have 535594 × 10⁻⁹ per cm and steradian.", "The line at 126 cm⁻¹ is 68% as strong as the strongest, so the calculation's error could make them change places.", "In the vibration at 165 cm⁻¹, with the largest move of an atom taken as 0.1 Å, the first-order changes of length include +0.02 Å for P–P (2.17 Å long) and +0.03 to +0.10 Å for Ni–Se (2.42 to 2.44 Å long).", "For the three strongest lines by the unsettled areas, the sites with at least 15% of the kinetic energy are: Se3 (64%) and Se2 (21%) in the A line at 165 cm⁻¹; Se1 (51%), Se2 (21%) and Se3 (19%) in the B line at 126 cm⁻¹; Se2 (40%), Se3 (36%) and Se1 (15%) in the A line at 129 cm⁻¹. An element's sites are numbered in the structure's order.", "With a least direct gap of only 0.46 eV in r²SCAN+rVV10, the Raman strengths are rough, and in our test a gap of 1.2 eV gave ZnO the wrong strongest line. They grow fast as a gap narrows, so any error in the gap shows in them, and a laser of 2.33 eV that is near the real gap, or above it, gives other strengths, by resonance.", "The remaining notes are on the crystal's structure and ground state.", "In r²SCAN+rVV10, a gap as narrow as this crystal's is often half the real one, or less."]}, "run_times": {"this_property": ["r²SCAN+rVV10 finite-difference Γ-point phonons with their ground state (9 atoms, 180 k-points): 2.2 min on 16 vCPUs (AMD EPYC).", "r²SCAN DFPT permittivity and Born charges with their ground state (9 atoms, 180 k-points, further k-points of its own for the field's response): 57 s on 16 vCPUs (AMD EPYC).", "r²SCAN DFPT Raman tensors and χ⁽²⁾ with their ground state (9 atoms, 4×4×4 k-mesh, 294-point k-mesh for the density and further k-points of its own for the field's response): 14 min on 16 vCPUs (Intel Xeon).", "Together these used 4.7 vCPU-hours."]}}